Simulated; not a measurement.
{"formula": "Ti3PtN", "space_group": "I4/mcm", "property": "plasma frequency and Fermi velocity", "method": {"name": "r²SCAN", "program": "The DFT code and BoltzTraP2 26.3.1", "known_error": "In our tests on 28 metals, its plasma frequencies missed the measured ones by 13% in the median and were mostly too high, most of all in the magnets Fe and FeSn, at 1.7 and 2.6 times the measured."}, "notes": ["BoltzTraP2 interpolated the bands from 349 irreducible k-points. The sums over the Fermi surface are at 300 K, without spin–orbit coupling. The plasma frequency is Drude's, unscreened. All electrons are taken to have one mean free path λ, which isn't calculated. Correlations that make electrons heavier are left out."], "values": {"plasma_frequency_eV": 2.48, "rms_fermi_velocity_1e5_m_per_s": 2.73, "resistivity_times_mean_free_path_1e-16_ohm_m2": 24.9, "lowest_plasma_frequency_eV": 1.88, "highest_plasma_frequency_eV": 3.38, "resistivity_times_mean_free_path_along_best_axis_1e-16_ohm_m2": 16.1, "resistivity_times_mean_free_path_along_worst_axis_1e-16_ohm_m2": 34.3}, "structure": {"cell": {"a": 5.736, "c": 8.271}, "sites": [["Ti", "4a", 0, 0, 0.25], ["Ti", "8h", 0.2086, 0.7086, 0], ["Pt", "4b", 0, 0.5, 0.25], ["N", "4c", 0, 0, 0]], "relaxed_in": "r²SCAN", "starting_structure": "a calculated one from the Open Quantum Materials Database"}, "ground_state": {"method": "r²SCAN", "program": "dft", "energy_above_hull_meV_per_atom": 0, "magnetic_order": "none"}, "notes_on_the_results": {"notes": ["The plasma frequency is 1.88 eV in the ab plane and 3.38 along c, with a root mean square of 2.48. On their own k-mesh, these sums have 0.43 states per eV and atom at the Fermi level.", "The resistivity times λ is 34.3 × 10⁻¹⁶ Ω m² in the ab plane and 16.1 along c, with a harmonic mean of 24.9."]}, "run_times": {"this_property": ["r²SCAN single point with band energies (10 atoms, 7×7×7 k-mesh, bands at 59 k-points): 17 s on 4 vCPUs (Intel Xeon).", "r²SCAN single point with band energies, 4 runs (10 atoms, 7×7×7 k-mesh): from 8 s to 22 s (both of those: bands at 320 k-points) on 16 vCPUs, summing to 57 s.", "BoltzTraP2, band interpolation and Boltzmann transport, 3 runs (10 atoms, 9 bands): from 3 s (59 irreducible k-points) to 7 s (349 irreducible k-points) on 4 vCPUs (AMD EPYC), summing to 14 s.", "Together these used 17 vCPU-minutes."]}}